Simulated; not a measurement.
{"formula": "SrAgScSe3", "space_group": "C2/m", "property": "elastic stiffness", "method": {"name": "r²SCAN, from the stresses under strains of about 1% with the atoms relaxed, at 0 K", "program": "dft", "known_error": "In our tests of r²SCAN on semiconductors and insulators without moments, the bulk modulus was typically 6% from the measured one (167 crystals), and the shear modulus 4%, mostly too high (57)."}, "notes": ["The constants are the independent ones, in Voigt's notation, with x along a and y in the plane of a and b.", "The first three moduli are a polycrystal's, as Hill's means of Reuss's and Voigt's bounds, and they give the sound speeds and the Debye temperature. The hydrostatic bulk modulus is a single crystal's, in the limit of zero pressure. The minimum conductivity is Cahill's estimate of what vibrations alone would carry in the same solid fully disordered, at high temperature, and isn't the crystal's.", "An elastically stable crystal can still have unstable vibrations.", "The remaining notes are on the crystal's structure and ground state.", "r²SCAN puts Cu's and Ag's filled d levels too high, so such a compound's gap is typically 0.6 to 1.1 eV too narrow, and can close."], "structure": {"cell": {"a": 17.637, "b": 4.015, "c": 8.555, "beta": 102.65}, "sites": [["Ag", "4i", 0.0267, 0, 0.712], ["Sr", "4i", 0.3663, 0, 0.9274], ["Sc", "4i", 0.3335, 0, 0.415], ["Se", "2a", 0, 0, 0], ["Se", "2d", 0, 0.5, 0.5], ["Se", "4i", 0.1745, 0, 0.3711], ["Se", "4i", 0.1831, 0, 0.8108]], "relaxed_in": "r²SCAN", "starting_structure": "a calculated one from the Open Quantum Materials Database"}, "values": {"bulk_modulus_GPa": 57.7, "shear_modulus_GPa": 26.6, "young_modulus_GPa": 69.1, "poisson_ratio": 0.3, "elastically_stable": true, "elastic_constants_GPa": {"C11": 99.0, "C12": 31.6, "C13": 42.0, "C22": 103, "C23": 39.1, "C33": 92.3, "C44": 28.3, "C55": 22.1, "C66": 23.7, "C15": 0.7, "C25": 0.2, "C35": 2.0, "C46": 0.5}, "density_g_per_cm3": 5.36, "hydrostatic_bulk_modulus_GPa": 57.7, "bulk_modulus_bounds_GPa": [57.7, 57.7], "shear_modulus_bounds_GPa": [26.3, 26.9], "universal_anisotropy_index": 0.12, "bulk_over_shear_modulus": 2.17, "young_moduli_along_x_y_z_GPa": [77.7, 83.7, 67.2], "linear_compressibilities_along_x_y_z_per_TPa": [5.83, 5.75, 5.76], "longitudinal_sound_speed_km_per_s": 4.17, "transverse_sound_speed_km_per_s": 2.23, "mean_sound_speed_km_per_s": 2.49, "debye_temperature_K": 254, "minimum_lattice_thermal_conductivity_W_per_m_K": 0.57}, "ground_state": {"method": "r²SCAN", "program": "dft", "energy_above_hull_meV_per_atom": 37, "magnetic_order": "none"}, "run_times": {"this_property": ["r²SCAN relaxation in a fixed cell for the elastic constants, 9 runs (12 atoms, 200 k-points): from 29 s (3 steps) to 92 s (5 steps) on 16 vCPUs (Intel Xeon), summing to 8.3 min.", "r²SCAN single point for the elastic constants (12 atoms, 200 k-points): 14 s on 16 vCPUs (Intel Xeon).", "Together these used 2.3 vCPU-hours."]}}